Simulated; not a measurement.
{"formula": "Ba6Sr5Mg", "space_group": "Immm", "property": "relaxed structure and formation energy", "method": {"name": "r²SCAN", "program": "dft", "known_error": "On alloys and other crystals with few anions or none in our tests, it missed measured formation enthalpies by 0.05 eV per atom and volumes by 1.5% on average. Its competing phases and elements may have used any of our builds. Put on one zero, their energies agreed within 0.13 meV per atom in nine of ten, but about one magnetic run in fifty ended in another state."}, "notes": ["The hull is built from a list of measured and predicted phases of these elements, in the same method. Most of those were relaxed by a learned potential and then loosely by DFT, which in a few left the potential's cell as it was.", "The states at the Fermi level are averaged over about 0.1 eV.", "A label such as Ba1 counts that element's sites, in the structure's order.", "The formation energy is relative to bcc Ba, fcc Sr (ferromagnetic in r²SCAN, unlike the real metal; the moments lower that metal by about 8 meV per Sr atom) and hcp Mg."], "caution": "Some of these results are doubtful; see the notes after them.", "values": {"formation_energy_eV_per_atom": 0.001, "energy_above_hull_meV_per_atom": 29, "cohesive_energy_eV_per_atom": 1.91, "band_gap_eV": 0.0, "states_at_fermi_level_per_eV_per_atom": 0.67, "unenhanced_sommerfeld_coefficient_mJ_per_K2_per_mol_of_atoms": 1.58, "density_g_per_cm3": 3.06, "volume_Å3_per_atom": 58.15, "magnetic_order": "ferromagnetic", "kind_of_order_is_decided_in_this_method": false, "net_moment_μB_per_formula_unit": 0.45, "dimensions_of_bonding": 3, "is_polar": false, "nearest_neighbours_Å": {"Ba–Mg": 3.93, "Ba–Sr": 4.09}, "neighbours": {"Ba1": "2 Mg at 4.07 Å, 5 Ba (1 at 4.31 and 4 at 4.72 Å) and 6 Sr (2 at 4.34, 2 at 4.41 and 2 at 4.45 Å)", "Ba2": "1 Mg at 3.93 Å, 7 Sr at 4.09 to 4.41 Å and 3 Ba (1 at 4.52 and 2 at 4.72 Å)", "Sr1": "8 Ba (4 at 4.09 and 4 at 4.34 Å)", "Sr2": "8 Ba (4 at 4.29 and 4 at 4.41 Å) and 2 Sr at 4.65 Å", "Sr3": "8 Ba (4 at 4.18, 2 at 4.26 and 2 at 4.45 Å) and 2 Sr at 4.65 Å", "Mg": "8 Ba (4 at 3.93 and 4 at 4.07 Å) [cube]"}, "lowest_mixture_of_other_formulas": [{"formula": "Ba13Sr2", "space_group": "P-1", "share_of_atoms": 0.556, "formation_energy_eV_per_atom": -0.022, "structure_is_from": "Alexandria"}, {"formula": "BaSr17", "space_group": "C2/m", "share_of_atoms": 0.319, "formation_energy_eV_per_atom": -0.006, "structure_is_by_analogy": true}, {"formula": "SrMg2", "space_group": "P6_3/mmc", "share_of_atoms": 0.125, "formation_energy_eV_per_atom": -0.111, "structure_is_from": "the Materials Project"}], "energy_above_that_mixture_meV_per_atom": 29}, "structure": {"cell": {"a": 6.911, "b": 9.58, "c": 21.082}, "sites": [["Ba", "4g", 0, 0.2749, 0], ["Ba", "8l", 0, 0.2361, 0.3473], ["Sr", "2b", 0, 0.5, 0.5], ["Sr", "4i", 0, 0, 0.1679], ["Sr", "4j", 0.5, 0, 0.3155], ["Mg", "2c", 0.5, 0.5, 0]], "relaxed_in": "r²SCAN", "before_relaxation": {"source": "a calculated one from the Alexandria database", "space_group": "Immm", "cell": {"a": 6.485, "b": 10.921, "c": 19.074}, "sites": [["Ba", "4g", 0, 0.2996, 0], ["Ba", "8l", 0, 0.2232, 0.3433], ["Sr", "2b", 0, 0.5, 0.5], ["Sr", "4i", 0, 0, 0.1543], ["Sr", "4j", 0.5, 0, 0.31], ["Mg", "2c", 0.5, 0.5, 0]]}}, "notes_on_the_results": {"notes": ["DFT reaches this structure both by itself and after a learned potential has taken the relaxation's first steps. No distortion of lower symmetry was looked for, except any that an order of spins or orbitals brings, so the crystal may be unstable against one.", "A rougher run with slight opposed spins ended close enough in energy to parallel spins that those may not be the lowest, so the kind of order isn't decided.", "The crystal's relaxation moved far from the starting structure.", "Another structure of this formula, one from Alexandria in space group Immm too, with much the same sites, lies 31 meV per atom above the crystal.", "DFT often gives a metal weak moments that the real one lacks, so this one's may not be real."]}, "run_times": {"relaxation_and_ground_state": ["The learned potential PET-MAD, first guess at the structure, which DFT may not use (12 atoms): 15 s on 4 vCPUs (AMD EPYC).", "r²SCAN single point, 6 runs (12 atoms): from 16 s (48 k-points, light settings) to 2.7 min (48 k-points, spin-polarised, light settings) on 4 vCPUs (AMD EPYC), summing to 7.6 min.", "r²SCAN single point, 6 runs (spin-polarised, light settings): from 27 s (12 atoms, 72 k-points) to 73 s (24 atoms, 30 k-points) on 16 vCPUs (AMD EPYC), summing to 4.9 min.", "r²SCAN relaxation, 7 runs (12 atoms): from 14 s (135 k-points, 2 steps) to 76 s (64 k-points, spin-polarised, 7 steps) on 16 vCPUs, summing to 4.9 min.", "r²SCAN single point with band energies (12 atoms, 144 k-points, bands at 78 k-points, spin-polarised): 72 s on 16 vCPUs (AMD EPYC).", "Together these used 3.5 vCPU-hours."]}}